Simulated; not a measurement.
{"formula": "Rb3PaPu2S6", "space_group": "C2/m", "property": "plasma frequency and Fermi velocity", "method": {"name": "r²SCAN+rVV10", "program": "The DFT code and BoltzTraP2 26.3.1", "known_error": "In our tests on 28 metals, its plasma frequencies missed the measured ones by 13% in the median and were mostly too high, most of all in the magnets Fe and FeSn, at 1.7 and 2.6 times the measured."}, "notes": ["BoltzTraP2 interpolated the bands from 504 irreducible k-points. The sums over the Fermi surface are at 300 K, without spin–orbit coupling. The plasma frequency is Drude's, unscreened. All electrons are taken to have one mean free path λ, which isn't calculated. Correlations that make electrons heavier are left out.", "In reality an actinide's 5f bands are much changed by spin–orbit coupling and by correlation, which are left out, so these figures are only a rough guide wherever those bands reach the Fermi level.", "These are the figures of the magnetic order that is given, and can change much with that order.", "The remaining notes are on the crystal's structure and ground state.", "Few compounds of Pa have been made, so a missing competing phase is likelier than usual.", "A partly filled 5f shell has several states in r²SCAN, and a calculation can end in one that is up to 0.1 eV per atom above the lowest, with another gap and another ranking of the magnetic orders.", "The ground state's moments on protactinium and plutonium are the spins alone, without the orbital moments that spin–orbit coupling brings. The real moments on protactinium and plutonium, and their order, may be quite different, or they may vanish.", "r²SCAN puts the filled 5f levels of protactinium and plutonium too high and the empty ones too low, which can close a gap, and then makes its magnetic order unreliable.", "r²SCAN+rVV10 can give a metal moments that are too large, or that the real one lacks, and can choose the wrong order."], "caution": "The crystal's structure or ground state is in some doubt; see the notes after the results.", "values": {"plasma_frequency_eV": 0.55, "rms_fermi_velocity_1e5_m_per_s": 0.69, "resistivity_times_mean_free_path_1e-16_ohm_m2": 125, "lowest_plasma_frequency_eV": 0.27, "highest_plasma_frequency_eV": 0.72, "resistivity_times_mean_free_path_along_best_axis_1e-16_ohm_m2": 77.3, "resistivity_times_mean_free_path_along_worst_axis_1e-16_ohm_m2": 601, "spin_polarisation_of_current_percent": 100}, "structure": {"cell": {"a": 7.175, "b": 12.498, "c": 7.967, "beta": 107.62}, "sites": [["Rb", "2a", 0, 0, 0], ["Rb", "4g", 0, 0.3308, 0], ["Pa", "2d", 0, 0.5, 0.5], ["Pu", "4h", 0, 0.1665, 0.5], ["S", "4i", 0.2403, 0, 0.6966], ["S", "8j", 0.227, 0.3381, 0.6967]], "relaxed_in": "r²SCAN+rVV10", "starting_structure": "a calculated one from the Alexandria database"}, "ground_state": {"method": "r²SCAN+rVV10", "program": "dft", "energy_above_hull_meV_per_atom": 0, "magnetic_order": "ferromagnetic", "kind_of_order_is_decided_in_this_method": false}, "notes_on_the_results": {"notes": ["The plasma frequency is 0.72 eV at 2° from a, 0.56 along b and 0.27 at 2° from the normal to the ab plane, with a root mean square of 0.55.", "The resistivity times λ is 77.3 × 10⁻¹⁶ Ω m² along a, 107 along b and 601 normal to the ab plane, with a harmonic mean of 125.", "The mean plasma frequency is 0.55 eV for the majority spin and 0.00 eV for the minority spin, which add in squares. In these sums the two spins have 0.69 and 0.00 states per eV and atom. With one relaxation time, the current's spin polarisation is 100%, in favour of the majority spin.", "The remaining notes are on the crystal's structure and ground state.", "The magnetic order is undecided, since the lowest states are too close to rank with confidence."]}, "run_times": {"this_property": ["r²SCAN+rVV10 single point with band energies, 5 runs (12 atoms, 294 k-points, spin-polarised): from 4.3 min (bands at 185 k-points) to 10 min (bands at 75 k-points) on 16 vCPUs, summing to 33 min.", "BoltzTraP2, band interpolation and Boltzmann transport, 3 runs (12 atoms): from 3 s (10 bands, 504 irreducible k-points) to 4 s (10 bands, 185 irreducible k-points) on 4 vCPUs (AMD EPYC), summing to 11 s.", "Together these used 8.8 vCPU-hours."]}}